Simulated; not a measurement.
{"material": "amorphous Si₄₈C₂₂N₂₁B₉ at 2.613 g/cm³", "family": "covalent amorphous films", "design": {"base": "Si", "second": "N", "second_percent": 21, "third": "B", "third_percent": 9, "fourth": "C", "fourth_percent": 22, "packing": 97}, "nominal_atomic_percent": {"B": 9.0, "C": 22.0, "N": 21.0, "Si": 48.0}, "method": "One cell of this glass, which learned potentials quenched from the melt and DFT then relaxed. One cell's values scatter about the glass's. Springs hindered gas molecules from forming while it was hot, and where there is Si they also hinder any O from bonding to C or H. The density is an input. So fast a quench leaves far more dangling bonds than a real film has, and the composition may really crystallise or unmix. VASP then calculated the cells in r²SCAN+rVV10 at one k-point, without spin. A cell counts as relaxed if no force is over 0.15 eV/Å. A learned potential proposes how the ions follow a strain or a field, and directions in which it slides are pinned. That can leave one cell's modulus a fifth too high. The moduli are Voigt's averages, an upper bound. Neighbours are counted within 0.4 Å of the sum of their covalent radii but not across four-membered rings, and their means are over the atoms other than hydrogen. The mean bond length averages each kind of bond's median, and leaves out bonds to hydrogen. The formation energy is from the elements' crystals and molecules, whose runs had their own cutoff and k-meshes, with no correction. The electrons' responses are plain r²SCAN's. The spectrum is of independent electrons on a finer mesh, with the empty bands raised by HSE06's shift. The index is at 633 nm, from ε∞ in a finite field, with that spectrum's dispersion. A defect's absorption can pull a cell's index below √ε∞.", "check_against_measurements": {"summary": "Against measurements on deposited films, at their measured densities, this method's mean error, and its root-mean-square error in a change, were: Young's modulus 15% high and 31% (9 cases, and 4 with no value); index 31% high and 76% (10 cases, and 7 with no value); dielectric constant κ 4% low and 23% (13 cases, and 1 with no value). Over amorphous materials of all sorts, they were 1% high and 2% for 50 bond lengths, and 1% high and 13% for 53 coordination numbers. The index did no better than predicting no change. No formation energy or thermal conductivity was compared.", "properties": {"Young's modulus": {"bar": "missed, with an error in a change of 31%, against a bar of 22% and 143% for predicting no change", "least_change_taken_as_resolved": "37%"}, "dielectric constant κ": {"bar": "missed, with an error in a change of 23%, against a bar of 15% and 40% for predicting no change", "least_change_taken_as_resolved": "27%"}, "mean bond length": {"bar": "missed, with an error in a change of 2.7% among films, against a bar of 2% and 22% for predicting no change", "least_change_taken_as_resolved": "4%"}, "mean coordination number": {"bar": "missed, with an error in a change of 13% (15% among films), against a bar of 10% and 69% for predicting no change", "least_change_taken_as_resolved": "17%"}}, "failed": {"refractive index": "an error in a change of 76%, against a bar of 3.5% and 18% for predicting no change"}}, "atoms_in_the_cell": {"B": 9, "C": 22, "N": 21, "Si": 48}, "density_g_per_cm3": 2.613, "youngs_modulus_gpa": 207.088, "mean_coordination": 3.64, "mean_bond_length_angstrom": 1.901, "formation_energy_ev_per_atom": -0.219, "pressure_gpa": -3.817, "static_dielectric_constant": 12.227, "refractive_index": 2.887, "bulk_modulus_gpa": 116.007, "shear_modulus_gpa": 86.109, "electronic_dielectric_constant": 7.99, "hse06_gap_between_levels_at_gamma_ev": 0.826, "failures": [], "structure_from_the_learned_potential": {"cubic_cell_side_angstrom": 10.839, "positions_angstrom": {"B": [[1.44, 6.02, 0.006], [5.346, 4.361, 3.515], [7.069, 10.136, 2.664], [5.704, 0.028, 6.69], [2.156, 7.509, 4.397], [8.226, 8.258, 10.347], [8.509, 6.13, 0.844], [4.595, 2.348, 6.872], [2.537, 10.042, 3.403]], "C": [[1.863, 4.483, 6.296], [10.001, 3.68, 7.895], [7.879, 0.575, 2.307], [6.82, 0.604, 9.853], [4.713, 4.964, 4.728], [1.89, 6.81, 2.988], [6.307, 7.801, 5.26], [6.484, 9.608, 7.429], [10.42, 6.019, 5.807], [2.747, 8.907, 4.441], [2.102, 9.668, 1.923], [5.137, 6.532, 7.458], [7.581, 5.222, 6.244], [2.612, 1.876, 1.195], [4.308, 7.234, 0.955], [4.823, 4.152, 1.956], [10.766, 3.108, 0.122], [9.467, 3.186, 5.0], [7.028, 3.496, 8.99], [0.085, 1.632, 2.929], [6.914, 3.843, 3.402], [0.271, 10.589, 10.736]], "N": [[7.131, 6.233, 1.354], [6.781, 8.408, 10.44], [0.086, 8.068, 8.803], [4.561, 4.919, 10.039], [8.879, 6.132, 8.37], [1.855, 3.427, 9.246], [3.916, 2.359, 5.608], [6.392, 8.904, 2.304], [5.642, 1.355, 7.248], [2.721, 0.627, 3.783], [8.711, 9.312, 9.482], [4.257, 3.346, 7.842], [2.423, 3.526, 3.508], [0.417, 5.635, 9.906], [1.872, 7.38, 0.162], [9.058, 7.182, 0.011], [8.306, 1.548, 7.251], [0.083, 4.704, 3.118], [5.216, 1.514, 3.151], [4.89, 10.625, 5.453], [2.163, 4.903, 0.864]], "Si": [[0.167, 7.677, 2.984], [8.217, 4.548, 7.951], [2.103, 0.083, 0.492], [8.836, 6.614, 6.684], [10.727, 4.161, 6.213], [2.65, 7.858, 1.665], [10.099, 1.372, 10.503], [7.551, 3.352, 10.834], [5.293, 8.189, 6.857], [6.994, 1.715, 8.322], [8.472, 1.599, 5.481], [10.081, 3.162, 3.219], [9.418, 4.112, 1.078], [4.043, 5.316, 0.793], [0.181, 9.608, 1.645], [6.921, 1.91, 3.501], [3.232, 3.908, 5.037], [1.59, 7.923, 7.951], [6.632, 4.556, 1.687], [9.905, 5.9, 3.963], [4.206, 1.091, 4.494], [1.861, 1.903, 2.947], [5.116, 1.246, 10.375], [7.935, 1.152, 0.45], [2.288, 10.155, 7.643], [7.774, 8.721, 6.203], [6.125, 7.69, 1.036], [9.838, 1.809, 8.076], [5.173, 3.467, 9.318], [1.806, 3.204, 0.167], [9.783, 0.226, 2.959], [5.812, 5.905, 5.886], [10.041, 6.763, 9.467], [0.091, 10.833, 7.147], [1.435, 6.436, 6.052], [7.029, 9.731, 9.243], [3.384, 7.834, 10.095], [3.611, 9.44, 5.922], [2.745, 4.22, 7.959], [3.982, 6.045, 8.708], [0.207, 3.999, 9.363], [1.719, 4.958, 2.713], [4.523, 2.229, 1.654], [3.544, 10.317, 9.657], [8.137, 4.486, 4.635], [10.375, 9.68, 9.157], [9.451, 10.285, 5.242], [6.175, 9.086, 4.031]]}}, "structure_relaxed_by_dft": {"cubic_cell_side_angstrom": 10.839, "positions_angstrom": {"B": [[1.443, 6.03, 10.837], [5.345, 4.337, 3.527], [7.094, 10.156, 2.707], [5.724, 0.03, 6.69], [2.159, 7.498, 4.413], [8.25, 8.276, 10.355], [8.55, 6.143, 0.861], [4.583, 2.34, 6.876], [2.498, 10.035, 3.405]], "C": [[1.827, 4.458, 6.292], [9.981, 3.691, 7.893], [7.893, 0.6, 2.314], [6.835, 0.612, 9.874], [4.701, 4.953, 4.739], [1.826, 6.831, 2.968], [6.327, 7.776, 5.286], [6.486, 9.622, 7.442], [10.397, 6.041, 5.795], [2.715, 8.892, 4.45], [2.07, 9.677, 1.924], [5.112, 6.559, 7.46], [7.581, 5.216, 6.26], [2.631, 1.878, 1.173], [4.33, 7.243, 0.959], [4.813, 4.152, 1.962], [10.767, 3.122, 0.132], [9.449, 3.156, 4.996], [7.012, 3.515, 8.998], [0.091, 1.634, 2.903], [6.905, 3.842, 3.413], [0.295, 10.59, 10.706]], "N": [[7.158, 6.234, 1.344], [6.807, 8.413, 10.438], [0.1, 8.066, 8.777], [4.516, 4.947, 10.035], [8.865, 6.136, 8.392], [1.838, 3.41, 9.241], [3.886, 2.334, 5.62], [6.43, 8.914, 2.315], [5.634, 1.357, 7.252], [2.712, 0.602, 3.778], [8.736, 9.329, 9.479], [4.25, 3.358, 7.834], [2.438, 3.51, 3.497], [0.416, 5.646, 9.904], [1.911, 7.385, 0.138], [9.107, 7.22, 0.05], [8.303, 1.541, 7.28], [0.126, 4.691, 3.212], [5.199, 1.521, 3.149], [4.925, 10.611, 5.424], [2.154, 4.918, 0.883]], "Si": [[0.071, 7.538, 2.723], [8.206, 4.545, 7.955], [2.123, 0.089, 0.484], [8.82, 6.618, 6.701], [10.693, 4.146, 6.2], [2.653, 7.876, 1.68], [10.111, 1.385, 10.515], [7.544, 3.365, 10.827], [5.301, 8.207, 6.855], [6.98, 1.721, 8.339], [8.447, 1.594, 5.506], [10.093, 3.17, 3.211], [9.411, 4.127, 1.068], [4.029, 5.318, 0.804], [0.168, 9.652, 1.597], [6.905, 1.905, 3.505], [3.221, 3.891, 5.041], [1.527, 7.898, 7.848], [6.634, 4.547, 1.692], [9.893, 5.887, 3.974], [4.197, 1.077, 4.496], [1.864, 1.894, 2.927], [5.131, 1.254, 10.389], [7.955, 1.167, 0.466], [2.314, 10.144, 7.633], [7.782, 8.735, 6.248], [6.156, 7.696, 1.041], [9.848, 1.813, 8.082], [5.164, 3.505, 9.311], [1.797, 3.205, 0.174], [9.787, 0.232, 2.963], [5.813, 5.882, 5.916], [10.035, 6.766, 9.473], [0.102, 0.01, 7.13], [1.428, 6.356, 6.019], [7.041, 9.746, 9.244], [3.457, 7.855, 10.15], [3.638, 9.442, 5.91], [2.72, 4.207, 7.957], [3.937, 6.045, 8.668], [0.193, 4.002, 9.364], [1.73, 4.953, 2.737], [4.515, 2.228, 1.644], [3.568, 10.29, 9.668], [8.132, 4.487, 4.646], [10.395, 9.703, 9.14], [9.446, 10.269, 5.259], [6.272, 9.064, 4.059]]}}, "run_times": ["melt and quenches on learned NEPs in LAMMPS, and an anneal on PET-MAD-S 1.6, 6 runs (100 atoms): 4,963 to 5,049 s each on 4 vCPUs (AMD EPYC).", "r²SCAN+rVV10 relaxation in VASP, 6 runs (100 atoms): 303 to 1,634 s each on 16 vCPUs (AMD EPYC, Intel Xeon).", "r²SCAN response to a field in VASP, 4 runs (100 atoms): 1,109 to 2,362 s each on 16 vCPUs (AMD EPYC, Intel Xeon).", "r²SCAN+rVV10 force constants in VASP, 4 runs (100 atoms): 487 to 1,419 s each on 16 vCPUs (AMD EPYC, Intel Xeon).", "r²SCAN+rVV10 elastic constants in VASP, 6 runs (100 atoms): 440 to 1,117 s each on 16 vCPUs (AMD EPYC, Intel Xeon).", "HSE06 levels in VASP, 4 runs (100 atoms): 77 to 151 s each on 16 vCPUs (AMD EPYC, Intel Xeon).", "r²SCAN optical spectrum in VASP, 4 runs (100 atoms): 370 to 678 s each on 16 vCPUs (AMD EPYC, Intel Xeon)."]}